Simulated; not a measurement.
{"formula": "Ba2PrRuO6", "space_group": "C2/m", "property": "relaxed structure and formation energy", "method": {"name": "r²SCAN", "program": "our DFT code", "known_error": "On compounds of trivalent lanthanides with 4f in the core in our tests, it missed measured volumes by 1.5% and five formation enthalpies by 0.1 eV per atom on average. Its competing phases and elements may have used any of our builds. Put on one zero, their energies agreed within 0.13 meV per atom in nine of ten, but about one magnetic run in fifty ended in another state."}, "notes": ["The hull is built from a list of measured and predicted phases of these elements, in the same method. Most of those were relaxed by a learned potential and then loosely by DFT, which in a few left the potential's cell as it was.", "A label such as O1 counts that element's sites, in the structure's order.", "The formation energy is relative to bcc Ba, double hcp Pr, hcp Ru and O₂ molecules.", "Pr is calculated as trivalent, with its 4f electrons held in the core, so their moment and levels are left out. Its PAW file is pslibrary's, regenerated with an added f projector that was set by agreement with VASP.", "Holding 4f in the core leaves false steps in formation energy from one lanthanide to the next. In our tests against measurement, and relative to La₂O₃, the sesquioxides in plain r²SCAN are bound too weakly by 0.4 eV for each Pr, 0.25 for Nd and 0.1 for Sm, and too strongly by up to 0.1 for Tb to Er and 0.2 for Tm. Gd's and Lu's, with 4f in the valence, are 0.15 and 0.2 too weak on that scale. The steps are smaller in alloys. The energy above the hull mostly cancels these steps. A frozen 4f shell overstates the lanthanides' contraction. In our r²SCAN tests against measured cells, insulators' volumes were typically 2% too large with Pr or Nd and 1 to 2% too small with Dy to Tm, against 0.5% too large with Y, La or Lu. Pr's filled 4f level can really lie above the anions' bands, and narrow the gap greatly. Pr₂O₃'s measured optical gap is 3.9 eV (quoted by Boust et al., arXiv:2110.00400), while in our test HSE06 gave 5.3 with Pr's 4f shell frozen.", "Its gap is called direct or indirect in the zone of the magnetic cell, which is twice as large as the crystal's primitive cell and folds its bands.", "The calculation leaves out spin–orbit coupling, which is strong on Ru, and can change or remove the moments, and with them the order and any gap.", "r²SCAN can choose the wrong magnetic order, or give one to a crystal that really has none."], "caution": "Some of these results are doubtful; see the notes after them.", "structure": {"cell": {"a": 10.426, "b": 6.018, "c": 6.074, "beta": 125.27}, "sites": [["Ba", "4i", 0.2482, 0, 0.7453], ["Pr", "2a", 0, 0, 0], ["Ru", "2d", 0, 0.5, 0.5], ["O", "4i", 0.273, 0, 0.2243], ["O", "8j", 0.0258, 0.2707, 0.2998]], "relaxed_in": "r²SCAN", "before_relaxation": {"source": "a calculated one from the Materials Project", "space_group": "P2_1/c", "cell": {"a": 6.073, "b": 6.07, "c": 10.574, "beta": 124.98}, "sites": [["Ba", "4e", 0.2507, 0.0043, 0.7501], ["Pr", "2a", 0, 0, 0], ["Ru", "2d", 0.5, 0, 0.5], ["O", "4e", 0.232, 0.1967, 0.4933], ["O", "4e", 0.2835, 0.0013, 0.2701], ["O", "4e", 0.2974, 0.7384, 0.4939]]}}, "values": {"formation_energy_eV_per_atom": -2.621, "energy_above_hull_meV_per_atom": 0, "band_gap_eV": 1.08, "gap_is_direct": false, "least_direct_gap_eV": 1.21, "density_g_per_cm3": 6.54, "volume_Å3_per_atom": 15.56, "magnetic_order_without_4f_moments": "antiferromagnetic", "kind_of_order_is_decided_in_this_method": true, "net_moment_without_4f_moments_μB_per_formula_unit": 0.0, "dimensions_of_bonding": 3, "is_polar": false, "nearest_neighbours_Å": {"Ru–O": 1.96, "Pr–O": 2.34, "Ba–O": 2.77}, "neighbours": {"Ba": "12 O at 2.77 to 3.32 Å [distorted BaO₁₂ cuboctahedron]", "Pr": "6 O at 2.34 Å [PrO₆ octahedron]", "Ru": "6 O at 1.96 Å [RuO₆ octahedron]", "O1": "1 Ru at 1.96 Å, 1 Pr at 2.34 Å and 4 Ba (1 at 2.77, 2 at 3.03 and 1 at 3.32 Å)", "O2": "1 Ru at 1.96 Å, 1 Pr at 2.34 Å and 4 Ba at 2.85 to 3.22 Å"}, "shortest_distances_of_other_pairs_Å": {"Ba–Ru": 3.68, "Ba–Pr": 3.69}, "lowest_mixture_of_other_formulas": [{"formula": "Ba5Ru2O10", "space_group": "C222_1", "share_of_atoms": 0.68, "formation_energy_eV_per_atom": -2.357, "structure_is_by_analogy": true}, {"formula": "Pr3RuO7", "space_group": "Cmcm", "share_of_atoms": 0.22, "formation_energy_eV_per_atom": -2.873, "structure_is_from": "the Materials Project"}, {"formula": "Pr2O3", "space_group": "Ia-3", "share_of_atoms": 0.1, "formation_energy_eV_per_atom": -3.548, "structure_is_from": "the Materials Project"}], "energy_above_that_mixture_meV_per_atom": -31}, "notes_on_the_results": {"notes": ["DFT reaches this structure both by itself and after a learned potential has taken the relaxation's first steps. No distortion of lower symmetry was looked for, except any that an order of spins or orbitals brings, so the crystal may be unstable against one.", "The crystal's relaxation began in space group P2_1/c with 20 atoms in the primitive cell, and ended within 0.03 Å of the higher symmetry of space group C2/m.", "Through its 12 O, Ba shares faces with 6 Ba, 4 Pr and 4 Ru, and corners with 12 Ba. Through its 6 O, Pr shares faces with 8 Ba, and corners with 6 Ru. Through its 6 O, Ru shares faces with 8 Ba, and corners with 6 Pr.", "The Ba₅Ru₂O₁₀ in the mixture lies 10 meV per atom below a measured form, which is in space group P6_3/mmc (COD 4030644).", "Another structure of this formula, one from the Materials Project in space group P2_1/c, is level with the crystal, and has nearly the same volume.", "The relaxed crystal is itself among the listed phases, one from the Materials Project, and the Materials Project or the COD lists a sample in that entry's space group, which needn't be the relaxed crystal's.", "Without a U, the gap in r²SCAN of a compound with moments on an open d shell can be several times too narrow."]}, "run_times": {"relaxation_and_ground_state": ["The learned potential PET-OMat, first guess at the structure, which DFT may not use (20 atoms): 12 s on 4 vCPUs (AMD EPYC).", "Our DFT code, r²SCAN single point, 3 runs (20 atoms): from 17 s (75 k-points, light settings) to 24 s (36 k-points, spin-polarised) on 4 vCPUs (AMD EPYC), summing to 63 s.", "Our DFT code, r²SCAN single point, 13 runs (spin-polarised): from 8 s (20 atoms, 75 k-points, light settings) to 38 s (40 atoms, 54 k-points) on 16 vCPUs (AMD EPYC), summing to 4.2 min.", "Our DFT code, r²SCAN relaxation, 7 runs (spin-polarised): from 10 s (20 atoms, 36 k-points, 2 steps) to 47 s (40 atoms, 16 k-points, 8 steps) on 16 vCPUs (AMD EPYC), summing to 2.7 min.", "Our DFT code, r²SCAN single point with band energies, 2 runs (20 atoms, 108 k-points, spin-polarised): 25 s (bands at 29 k-points) and 42 s (bands at 147 k-points) on 16 vCPUs (AMD EPYC).", "Together these used 2.2 vCPU-hours."]}}